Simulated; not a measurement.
{"formula": "GeSb4Se7", "space_group": "P-3m1", "property": "surface energy and band edges", "of": {"face": "(0 0 0 1)", "terminations": ["Se, with Sb at 1.54 Å, Se at 3.44 Å and Ge at 5.03 Å beneath it as cut", "Se, with Sb at 1.55 Å, Se at 3.43 Å and Sb at 5.32 Å beneath it as cut"]}, "method": {"name": "r²SCAN+rVV10 on a slab, with HSE06 for the band edges that are marked so", "program": "dft", "known_error": "In our tests on ten faces, ionisation energies were on average 0.4 eV off in HSE06 and 0.8 in r²SCAN, and up to 1.1 and 1.7 too low (MgO), and seven faces' affinities 0.3 and 0.4 eV off on average, and up to 0.9 and 1.2; the surface energy is untested."}, "notes": ["Layers, chains or molecules can stay where the learned potential left them, with forces under the limit, so the outer atoms' moves are unsure.", "The cut breaks no bond between nearest neighbours.", "The slab's two sides differ, so its energy and stress are their means, and any pair of numbers is in the order of the terminations.", "The slab is bare and stoichiometric. A learned potential (PET-OMat) chose its cut and starting positions, from which r²SCAN+rVV10 relaxed it, with its middle held. A reconstruction may have been missed.", "The remaining notes are on the crystal's structure and ground state.", "The ground state's two gaps alone don't show whether spin–orbit coupling has inverted the bands."], "caution": "Some of these results are doubtful; see the notes after them.", "structure": {"cell": {"a": 4.017, "c": 22.573}, "sites": [["Ge", "1a", 0, 0, 0], ["Sb", "2d", "1/3", "2/3", 0.1544], ["Sb", "2d", "1/3", "2/3", 0.4166], ["Se", "1b", 0, 0, 0.5], ["Se", "2c", 0, 0, 0.2228], ["Se", "2d", "1/3", "2/3", 0.6521], ["Se", "2d", "1/3", "2/3", 0.9298]], "relaxed_in": "r²SCAN+rVV10", "starting_structure": "a calculated one from the Alexandria database", "slab": {"atoms": 24, "thickness_A": 45.1, "surface_cell": {"a": 4.02, "b": 4.02, "gamma": 120.0}}}, "values": {"mean_surface_energy_J_per_m2": 0.16, "cleavage_energy_meV_per_A2": 20.1, "ionisation_energy_eV": [5.03, 5.08], "electron_affinity_eV": [4.8, 4.85], "ionisation_energy_hse06_eV": [5.11, 5.16], "electron_affinity_hse06_eV": [4.73, 4.77], "mean_tensile_surface_stress_averaged_over_directions_N_per_m": 0.1, "outer_atoms_move_out_from_slab_middle_A": [{"Se": -0.01}, {"Se": 0.01}]}, "ground_state": {"method": "r²SCAN+rVV10", "program": "dft", "energy_above_hull_meV_per_atom": 25, "magnetic_order": "none"}, "notes_on_the_results": {"notes": ["The values leave out spin–orbit coupling, which takes the crystal's gap from 0.23 to 0.13 eV, and can move both band edges. If it inverts the bands, the real face may have states that cross the gap.", "The remaining notes are on the crystal's structure and ground state.", "In r²SCAN+rVV10, a gap as narrow as this crystal's is often half the real one, or less."]}, "run_times": {"this_property": ["The learned potential PET-OMat, first guess at the structure, which DFT may not use (12 atoms): 11 s on 4 vCPUs (AMD EPYC).", "The learned potential PET-OMat, screening and relaxations of candidate slabs (at most 128 atoms, 14 faces): 5.9 min on 16 vCPUs (AMD EPYC).", "r²SCAN+rVV10 single point, 2 runs (24 atoms, 49 k-points, cell with vacuum): 17 to 18 s each on 16 vCPUs (AMD EPYC).", "r²SCAN+rVV10 single point, 3 runs (12 atoms): from 12 s (16 k-points, cell with vacuum) to 16 s (49 k-points, cell with vacuum) on 4 vCPUs (AMD EPYC), summing to 43 s.", "r²SCAN+rVV10 relaxation in a fixed cell, 2 runs (36 k-points, cell with vacuum, 5 steps): 10 s (12 atoms) and 24 s (24 atoms) on 16 vCPUs (AMD EPYC).", "r²SCAN+rVV10 single point with band energies (24 atoms, 49 k-points, bands at 16 k-points, cell with vacuum): 37 s on 16 vCPUs (AMD EPYC).", "r²SCAN+rVV10 single point with band energies (12 atoms, 98 k-points, bands at 1 k-point): 15 s on 4 vCPUs (AMD EPYC).", "HSE06 single point with band energies, 3 runs (12 atoms, 98 k-points): from 65 s (bands at 5 k-points) to 73 s (bands at 4 k-points) on 16 vCPUs (AMD EPYC), summing to 3.4 min.", "HSE06 single point (12 atoms, 16 k-points, cell with vacuum): 52 s on 16 vCPUs (AMD EPYC).", "Together these used 3.3 vCPU-hours."]}}